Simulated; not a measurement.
{"formula": "BaPt3Ag2", "space_group": "P6/mmm", "property": "plasma frequency and Fermi velocity", "method": {"name": "r²SCAN", "program": "The DFT code and BoltzTraP2 26.3.1", "known_error": "In our tests on 28 metals, its plasma frequencies missed the measured ones by 13% in the median and were mostly too high, most of all in the magnets Fe and FeSn, at 1.7 and 2.6 times the measured."}, "notes": ["BoltzTraP2 interpolated the bands from 840 irreducible k-points. The sums over the Fermi surface are at 300 K, without spin–orbit coupling. The plasma frequency is Drude's, unscreened. All electrons are taken to have one mean free path λ, which isn't calculated. Correlations that make electrons heavier are left out."], "structure": {"cell": {"a": 5.575, "c": 4.503}, "sites": [["Ba", "1a", 0, 0, 0], ["Pt", "3g", 0.5, 0, 0.5], ["Ag", "2c", "1/3", "2/3", 0]], "relaxed_in": "r²SCAN", "starting_structure": "a calculated one from the Open Quantum Materials Database"}, "values": {"plasma_frequency_eV": 3.93, "rms_fermi_velocity_1e5_m_per_s": 6.35, "resistivity_times_mean_free_path_1e-16_ohm_m2": 21.4, "lowest_plasma_frequency_eV": 3.52, "highest_plasma_frequency_eV": 4.12, "resistivity_times_mean_free_path_along_best_axis_1e-16_ohm_m2": 19.0, "resistivity_times_mean_free_path_along_worst_axis_1e-16_ohm_m2": 28.4}, "ground_state": {"method": "r²SCAN", "program": "dft", "energy_above_hull_meV_per_atom": 10, "magnetic_order": "none"}, "notes_on_the_results": {"notes": ["The plasma frequency is 4.12 eV in the ab plane and 3.52 along c, with a root mean square of 3.93. On their own k-mesh, these sums have 0.30 states per eV and atom at the Fermi level.", "The resistivity times λ is 19.0 × 10⁻¹⁶ Ω m² in the ab plane and 28.4 along c, with a harmonic mean of 21.4."]}, "run_times": {"this_property": ["r²SCAN single point with band energies, 2 runs (6 atoms, 441 k-points): 14 s (bands at 72 k-points) and 16 s (bands at 152 k-points) on 4 vCPUs (AMD EPYC).", "r²SCAN single point with band energies, 5 runs (6 atoms, 441 k-points): from 8 s (bands at 363 k-points) to 14 s (bands at 320 k-points) on 16 vCPUs (AMD EPYC), summing to 59 s.", "BoltzTraP2, band interpolation and Boltzmann transport, 4 runs (6 atoms, 5 bands): from 7 s (72 irreducible k-points) to 12 s (363 irreducible k-points) on 4 vCPUs (Intel Xeon), summing to 39 s.", "Together these used 20 vCPU-minutes."]}}